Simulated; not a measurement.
{"formula": "Sr2CoCuN", "space_group": "P4/mmm", "property": "magnetic ground state among collinear orders", "method": {"name": "r²SCAN", "program": "dft", "known_error": "On metals of V to Ni other than oxides and halides in our tests, it told rightly whether a magnet has a net moment or is an antiferromagnet in 82 of 96, made strong magnets' net moments 14% too large on average, and gave moments to 13 of 22 that have no magnetic order. Its competing phases and elements may have used any of our builds. Put on one zero, their energies agreed within 0.13 meV per atom in nine of ten, but about one magnetic run in fifty ended in another state."}, "notes": ["The moments are spins alone, and a site's is that within a sphere whose radius is about 0.4 of its atom's shortest bond.", "Plain r²SCAN's moments in the antiferromagnetic metals that we tested were about right where the measured ones are large, but 1 to 2 μB too high where those are about 2 μB or less. Plain r²SCAN also gives moments, small or large, to many metals that have no magnetic order.", "r²SCAN puts the magnetic metals Cr, Fe and Co too low in energy beside many of their compounds, so this crystal's energy above the hull may be too high."], "caution": "Some of these results are doubtful; see the notes after them.", "values": {"magnetic_order": "antiferromagnetic", "kind_of_order_is_decided_in_this_method": true, "net_moment_μB_per_formula_unit": 0.0, "site_moments_μB": {"Co": [1.25, -1.25]}, "list_of_orders": [{"order": "the ground state's order (spins opposed in all of the Co–Co pairs at 3.51 Å and none at 5.35 Å)", "energy_meV_per_magnetic_atom": -126}, {"order": "spins opposed in all of the Co–Co pairs at 3.51 Å and all at 5.35 Å", "energy_meV_per_magnetic_atom": -118}, {"order": "spins opposed in all of the Co–Co pairs at 3.51 Å and 1/4 at 5.35 Å", "energy_meV_per_magnetic_atom": -117}, {"order": "spins opposed in all of the Co–Co pairs at 3.51 Å and half at 5.35 Å", "energy_meV_per_magnetic_atom": -105}, {"order": "no moments", "energy_meV_per_magnetic_atom": 0}]}, "structure": {"cell": {"a": 5.358, "c": 3.553}, "sites": [["Sr", "2e", 0, 0.5, 0.5], ["Co", "1a", 0, 0, 0], ["Cu", "1c", 0.5, 0.5, 0], ["N", "1b", 0, 0, 0.5]], "relaxed_in": "r²SCAN", "starting_structure": "a calculated one from the Alexandria database"}, "ground_state": {"method": "r²SCAN", "program": "dft", "energy_above_hull_meV_per_atom": 105}, "notes_on_the_results": {"notes": ["By their coarse meshes of k-points, the list's energies can be several meV off.", "Spins are opposed in all of the Co–Co pairs at 3.55 Å. The spins form alternating (001) layers, 3.6 Å apart. The pairs that N bridges at over 140° are Co–N–Co at 3.55 Å (180°), all opposed.", "This is the lowest state found from ten collinear starts. The list's distances and energies, per Co, are from rougher runs with fewer k-points, on the structure relaxed from parallel spins. With the two compared states relaxed and with the full k-points, this state lies 147 meV per Co below the state without moments. The list leaves out further states, from −7.1 up."]}}